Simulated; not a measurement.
{"formula": "FeCo2", "space_group": "P-1", "property": "band gap", "method": {"name": "HSE06, without phonons or spin–orbit coupling", "program": "dft", "known_error": "In our tests HSE06 closed several narrow gaps, of up to 0.3 eV, and an optical one of 0.75 eV. A zero can also be false where the real crystal has a lower symmetry."}, "notes": ["The remaining notes are on the crystal's structure and ground state.", "r²SCAN puts the magnetic metals Cr, Fe and Co too low in energy beside many of their compounds, so one that has been made can seem unstable, most of all where that element is among its competing phases.", "r²SCAN can give a metal moments that are too large, or that the real one lacks, and can choose the wrong order."], "caution": "The crystal's structure or ground state is in some doubt; see the notes after the results.", "values": {"band_gap_eV": 0.0}, "structure": {"cell": {"a": 2.447, "b": 4.679, "c": 6.151, "alpha": 77.82, "beta": 82.26, "gamma": 79.97}, "sites": [["Fe", "2i", 0.0863, 0.086, 0.1692], ["Co", "2i", 0.2429, 0.2519, 0.5012], ["Co", "2i", 0.4143, 0.4143, 0.8349]], "relaxed_in": "r²SCAN", "starting_structure": "a calculated one from the Alexandria database"}, "ground_state": {"method": "r²SCAN", "program": "dft", "energy_above_hull_meV_per_atom": 54, "band_gap_eV": 0.0, "magnetic_order": "ferromagnetic"}, "notes_on_the_results": {"notes": ["Neither spin has a gap at the Fermi level in HSE06.", "The remaining notes are on the crystal's structure and ground state.", "Another structure of this formula, one from Alexandria in space group P4/mmm, lies 43 meV per atom below the crystal."]}, "run_times": {"this_property": ["HSE06 single point with band energies (6 atoms, 220 k-points, bands at 16 k-points, spin-polarised): 95 s on 16 vCPUs (Intel Xeon).", "HSE06 single point (6 atoms, 220 k-points, spin-polarised): 72 s on 16 vCPUs (Intel Xeon).", "Together these used 45 vCPU-minutes."]}}